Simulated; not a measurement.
{"formula": "TlPaNpO6", "space_group": "Imma", "property": "Mössbauer parameters", "of": {"nucleus": "237Np"}, "method": {"name": "r²SCAN", "program": "dft", "known_error": "In our tests its isomer shifts missed 6 measured ones by 6 mm/s on average, of a range of 92."}, "notes": ["The parameters are for atoms at rest. They are calculated with harder PAW data than usual. Velocities are for the γ ray of 59.54 keV. The coupling is eQVzz, for the ground level's tabulated quadrupole moment Q of +3886 mb (Stone, IAEA, INDC(NDS)-0833, 2021).", "The isomer shift is against NpAl₂, from the density at the nucleus by a straight line that is fitted to the measured shifts of 6 sites. So few sites, of which only one is in a metal, make the known error itself unsure. The one of Np(VI) was missed by 16 mm/s when it was left out of the fit. We haven't compared this nucleus's calculated couplings with measured ones.", "Spin–orbit coupling is left out, which can move the gradients at and beside Tl, Pa and Np. In our tests it moved some heavy elements' by next to nothing, and Bi's in Bi₂Se₃ by over half.", "The gradients are those of the magnetic state, whose order, uneven filling of the orbitals or slight distortion can give a site a gradient or an asymmetry that the structure's symmetry forbids.", "The line was fitted to shifts from −57 to +35 mm/s, so one outside that range may be further off.", "The remaining notes are on the crystal's structure and ground state.", "Few compounds of Pa have been made, so a missing competing phase is likelier than usual.", "A partly filled 5f shell has several states in r²SCAN, and a calculation can end in one that is up to 0.1 eV per atom above the lowest, with another gap and another ranking of the magnetic orders.", "The ground state's moments on neptunium are the spins alone, without the orbital moments that spin–orbit coupling brings. The real moments on neptunium, and their order, may be quite different, or they may vanish.", "r²SCAN puts the filled 5f levels of neptunium too high and the empty ones too low, so the real gap may be much wider than r²SCAN's, as it was by 1.5 to 2 eV in our tests of three dioxides.", "With spin–orbit coupling a gap in r²SCAN is usually too narrow, so it needn't be nearer the real one than the gap without.", "r²SCAN can choose the wrong magnetic order, or give one to a crystal that really has none."], "caution": "The crystal's structure or ground state is in some doubt; see the notes after the results.", "structure": {"cell": {"a": 7.904, "b": 7.923, "c": 11.296}, "sites": [["Tl", "4e", 0, 0.25, 0.6932], ["Pa", "4a", 0, 0, 0], ["Np", "4c", 0.25, 0.25, 0.25], ["O", "4e", 0, 0.25, 0.3072], ["O", "4e", 0, 0.25, 0.9225], ["O", "16j", 0.192, 0.0651, 0.1298]], "relaxed_in": "r²SCAN", "starting_structure": "a calculated one from the Alexandria database"}, "values": {"sites": {"Np": {"isomer_shift_mm_per_s": -62, "quadrupole_coupling_mm_per_s": null}}}, "ground_state": {"method": "r²SCAN", "program": "dft", "energy_above_hull_meV_per_atom": 81, "magnetic_order": "antiferromagnetic"}, "notes_on_the_results": {"notes": ["At Np the calculation gives a quadrupole coupling eQVzz of +13.07 mm/s, from Vzz = +6.68 at 51° to its shortest bond (to O) and η = 0.83, with Vzz in 10²¹ V/m².", "No quadrupole coupling is given as a value, since the f shell may be partly filled, and this calculation can't be relied on for which of its orbitals are filled.", "No hyperfine field is given, since at Np it usually comes mostly from the 5f electrons' orbital moment, which needs spin–orbit coupling.", "The remaining notes are on the crystal's structure and ground state.", "The ground state's band edges weren't searched for again with spin–orbit coupling, so its gap with that may be too wide."]}, "run_times": {"this_property": ["r²SCAN single point with electric field gradients (36 atoms, 64 k-points, spin-polarised, 800 eV cutoff): 6.1 min on 16 vCPUs (Intel Xeon)."]}}